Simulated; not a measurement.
{"formula": "CaLaO2(O2)", "space_group": "Cm", "property": "spontaneous polarisation and its reversal", "method": {"name": "r²SCAN, with a search for a non-polar structure from which the Berry phase could be followed, at 0 K", "program": "The DFT code, with our own scripts for that search", "known_error": "The error of these figures isn't known, since our tests against measurement counted no such run."}, "notes": ["The remaining notes are on the crystal's structure and ground state.", "Where the moments lie on non-metals, the gap in r²SCAN can be far narrower than a hybrid functional's.", "r²SCAN can choose the wrong magnetic order, or give one to a crystal that really has none."], "caution": "Some of these results are doubtful; see the notes after them.", "structure": {"cell": {"a": 6.742, "b": 4.083, "c": 6.808, "beta": 99.55}, "sites": [["Ca", "2a", 0, 0, 0], ["La", "2a", 0.4094, 0, 0.4106], ["O", "2a", 0.0583, 0, 0.3538], ["O", "2a", 0.3554, 0, 0.0703], ["O", "2a", 0.6541, 0, 0.7702], ["O", "2a", 0.7945, 0, 0.6524]], "relaxed_in": "r²SCAN", "starting_structure": "a calculated one from the Alexandria database"}, "values": {"spontaneous_polarisation_μC_per_cm2": null, "switching_barrier_upper_bound_meV_per_atom": null, "polar_well_depth_upper_bound_meV_per_atom": null, "ideal_switching_field_upper_bound_MV_per_cm": null}, "ground_state": {"method": "r²SCAN", "program": "dft", "energy_above_hull_meV_per_atom": 113, "magnetic_order": "ferromagnetic", "kind_of_order_is_decided_in_this_method": false}, "notes_on_the_results": {"notes": ["No polarisation or barrier is given. The reference is a non-polar structure halfway to the reversed crystal, but it came out with no gap, or one under 0.15 eV, which in a magnet may be a failing of the calculation. Each atom is taken straight to a nearby place of its kind in the reversed copy, so routes on which a group turns far, and most on which layers slide, aren't tried.", "Relaxed with its symmetry held, the reference has space group C2/m, and came out 329 meV per atom above the crystal.", "With its own axes and origin, it has a = 6.748 Å, b = 4.06 Å, c = 6.601 Å and beta = 98.86°, with Ca at 2a (0, 0, 0), La at 2d (0, 0.5, 0.5), O at 4i (0.1369, 0, 0.3546) and O at 4i (0.3489, 0, 0.1256).", "The reference lies so high that it says little of how firmly the crystal is polar, and no depth is given for the polar well.", "The search went on to far references, which take a large shear, or a shift of over 1.2 Å for some atom or 0.56 Å as a root mean square, but any that DFT was given couldn't be relaxed, or changed too far as it relaxed.", "The remaining notes are on the crystal's structure and ground state.", "The magnetic order is undecided, since the lowest states are too close to rank with confidence.", "The gap depends on the order: in r²SCAN and on the same k-points, another state, with opposed spins and no net moment, has a gap that is 0.18 eV wider."]}, "run_times": {"this_property": ["r²SCAN relaxation, 6 runs (6 atoms, spin-polarised): from 6 s (216 k-points, 2 steps) to 27 s (224 k-points, 18 steps) on 16 vCPUs (AMD EPYC), summing to 81 s.", "r²SCAN single point, 2 runs (6 atoms, spin-polarised): 12 s (1,014 k-points) and 13 s (486 k-points) on 16 vCPUs (AMD EPYC).", "r²SCAN single point (6 atoms, 432 k-points, spin-polarised): 16 s on 4 vCPUs (AMD EPYC).", "The learned potential PET-OMat, screening of polarisation-switching paths (6 atoms, 2 paths): 9 s on 4 vCPUs (Intel Xeon).", "Together these used 30 vCPU-minutes."]}}